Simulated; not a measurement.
{"formula": "NaLuGeO4", "space_group": "Pnma", "property": "dielectric response", "method": {"name": "r²SCAN perturbation theory, at 0 K", "program": "dft", "known_error": "In our tests against measurements, in r²SCAN, electronic permittivities of main-group and closed-shell compounds were typically 4% too high (65 crystals), and static ones under 20 were 4% off (85, mostly measured at room temperature)."}, "notes": ["The indices and the reflectance, at normal incidence, hold well below the gap and above the vibrations, and the polarisability is by Clausius and Mossotti's relation. A single permittivity is a mean over directions, and the single index and the reflectance follow from the mean electronic permittivity. The principal indices are listed lowest first, and the birefringence is their spread.", "Tensors have x along a and y in the plane of a and b, and a Born tensor is that of the atom at its site's listed position, with a row for each direction of the field. An element's sites are numbered in the structure's order.", "The listed frequencies are harmonic, at Γ and transverse, with each degenerate set given once. Stability away from Γ wasn't calculated.", "The remaining notes are on the crystal's structure and ground state.", "The gap in r²SCAN is typically 20 to 30% too narrow, by our tests."], "structure": {"cell": {"a": 11.248, "b": 6.337, "c": 5.233}, "sites": [["Na", "4a", 0, 0, 0], ["Lu", "4c", 0.2233, 0.25, 0.4957], ["Ge", "4c", 0.4023, 0.25, 0.0531], ["O", "4c", 0.047, 0.25, 0.3278], ["O", "4c", 0.3891, 0.25, 0.7245], ["O", "8d", 0.1753, 0.5401, 0.7092]], "relaxed_in": "r²SCAN", "starting_structure": "a calculated one from the Materials Project"}, "values": {"static_permittivity": 8.33, "electronic_permittivity": 3.12, "ionic_permittivity": 5.2, "refractive_index": 1.77, "principal_refractive_indices": [1.75, 1.76, 1.792], "birefringence": 0.042, "reflectance_below_the_gap": 0.077, "electronic_polarisability_Å3_per_formula_unit": 9.23, "static_permittivity_tensor": [[8.51, 0, 0], [0, 9.42, 0], [0, 0, 7.05]], "electronic_permittivity_tensor": [[3.21, 0, 0], [0, 3.1, 0], [0, 0, 3.06]], "born_charges_e": [{"site": "Na", "mean": 1.06, "tensor": [[1.04, -0.15, 0], [-0.1, 0.97, 0.06], [0.01, 0.03, 1.18]]}, {"site": "Lu", "mean": 3.68, "tensor": [[3.92, 0, 0.13], [0, 3.85, 0], [0.12, 0, 3.29]]}, {"site": "Ge", "mean": 3.09, "tensor": [[3.32, 0, 0.16], [0, 2.98, 0], [-0.15, 0, 2.98]]}, {"site": "O1", "mean": -1.94, "tensor": [[-3.06, 0, -0.06], [0, -1.39, 0], [-0.15, 0, -1.38]]}, {"site": "O2", "mean": -1.87, "tensor": [[-1.88, 0, -0.52], [0, -1.33, 0], [-0.58, 0, -2.4]]}, {"site": "O3", "mean": -2.01, "tensor": [[-1.67, 0.27, -0.32], [0.33, -2.55, -0.36], [-0.38, -0.3, -1.83]]}], "infrared_active_frequencies_cm-1": [109, 116, 124, 138, 152, 157, 167, 170, 200, 202, 211, 231, 246, 257, 261, 276, 288, 291, 300, 308, 323, 379, 391, 402, 426, 428, 465, 521, 649, 733, 733, 772, 781, 795, 845], "permittivity_that_each_adds": [0.15, 0.01, 0.0, 0.02, 0.63, 0.17, 0.3, 0.02, 0.0, 0.0, 0.0, 0.27, 0.41, 0.24, 0.03, 0.18, 0.03, 0.11, 0.24, 0.28, 0.24, 0.36, 0.39, 0.17, 0.01, 0.0, 0.3, 0.09, 0.22, 0.12, 0.03, 0.08, 0.09, 0.01, 0.01], "other_optical_frequencies_cm-1": [62, 69, 84, 104, 110, 110, 123, 134, 139, 160, 168, 174, 177, 182, 189, 201, 213, 218, 225, 259, 260, 290, 297, 301, 315, 321, 369, 375, 376, 386, 415, 415, 416, 432, 450, 471, 547, 648, 649, 650, 710, 714, 765, 783, 792, 805], "highest_polar_longitudinal_frequency_cm-1": 861}, "ground_state": {"method": "r²SCAN", "program": "dft", "energy_above_hull_meV_per_atom": 0, "magnetic_order": "none"}, "notes_on_the_results": {"notes": ["Of the 5.20 that the ions add to the mean permittivity, 0.63 comes from the vibration at 152 cm⁻¹ (kinetic energy 30% Lu, 26% Na, 24% Ge and 20% O). The lowest vibration that adds 0.1 or more is at 109 cm⁻¹ (79% Na and 13% Lu), and adds 0.15. The polar vibrations' mean frequency, weighted by what each adds and taken over inverse squares, is 232 cm⁻¹.", "The lowest optical vibration's kinetic energy is 77% Lu and 14% Ge, and the highest one's 84% O and 16% Ge.", "The structure's symmetry forbids piezoelectricity."]}, "run_times": {"this_property": ["r²SCAN DFPT Γ-point phonons, permittivity and Born charges with their ground state (28 atoms, 24 k-points, further k-points of its own for the field's response): 2.4 min on 16 vCPUs (Intel Xeon)."]}}